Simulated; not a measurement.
{"material": "amorphous Ti₇₉Pb₂₁ oxide", "nominal_atomic_percent": {"O": 64.16, "Pb": 7.53, "Ti": 28.32}, "how_its_cells_were_made": "The learned potential PET-MAD-S 1.6 cooled 6 melts of about 99 atoms (starting temperature 3000 to 3600 K) at 66 to 80 K/ps, with its pressure corrected to DFT's, to 45% of their starting temperature, and then to 300 K in a few ps. VASP, in r²SCAN+rVV10 without spin, then relaxed each glass's atoms and volume at 0 K. Springs kept the hot anions from pairing. So fast a quench leaves more disorder than a real glass has, and the composition may really crystallise or unmix.", "cell": "Number 2 of 6. One cell's values scatter about the glass's.", "atoms_in_the_cell": {"O": 64, "Pb": 8, "Ti": 28}, "structure": {"method": "A learned potential's quench, last relaxed in r²SCAN+rVV10 by our DFT code.", "cubic_cell_side_angstrom": 10.893, "positions_angstrom": {"O": [[8.56, 8.63, 3.08], [8.11, 6.01, 3.8], [6.15, 4.45, 0.08], [10.59, 1.55, 5.66], [9.98, 1.08, 1.08], [5.92, 1.61, 2.24], [6.42, 5.58, 8.44], [5.16, 6.79, 10.65], [1.49, 3.13, 4.56], [0.5, 3.44, 1.61], [8.12, 8.86, 7.02], [4.52, 1.11, 4.18], [6.46, 4.22, 2.8], [2.86, 7.56, 3.53], [7.54, 6.68, 1.09], [3.6, 3.24, 2.39], [7.13, 10.69, 8.39], [2.87, 7.99, 0.99], [10.63, 4.74, 10.17], [5.61, 7.35, 3.27], [1.36, 8.3, 5.5], [4.1, 0.72, 0.75], [4.06, 4.65, 7.39], [3.81, 9.34, 4.94], [1.57, 5.52, 3.29], [1.41, 10.59, 0.56], [2.24, 5.3, 0.9], [5.68, 7.76, 6.2], [7.89, 10.61, 0.39], [9.55, 0.77, 9.27], [1.43, 5.28, 6.47], [1.0, 6.75, 8.79], [0.05, 7.04, 0.7], [4.45, 10.07, 7.47], [6.12, 10.64, 5.64], [3.08, 10.25, 2.62], [2.24, 0.14, 5.4], [6.26, 10.16, 2.65], [5.15, 9.43, 0.24], [0.44, 10.54, 3.7], [6.92, 2.51, 4.8], [8.35, 3.07, 9.39], [1.84, 1.57, 2.67], [3.08, 9.43, 9.72], [3.54, 6.38, 5.58], [10.58, 3.33, 7.7], [9.78, 8.65, 9.49], [8.47, 1.66, 6.97], [10.26, 10.35, 7.23], [9.15, 3.79, 4.88], [0.68, 8.26, 2.89], [3.77, 7.02, 8.27], [1.36, 1.01, 8.04], [6.14, 8.3, 8.77], [8.7, 6.04, 9.71], [9.26, 5.4, 7.2], [2.33, 4.26, 9.17], [8.33, 0.49, 4.14], [4.03, 1.78, 6.71], [6.58, 1.68, 10.73], [10.64, 6.22, 4.99], [1.57, 2.29, 10.57], [6.12, 5.08, 5.67], [8.39, 2.98, 1.18]], "Pb": [[1.71, 9.41, 7.82], [4.58, 5.71, 1.71], [9.5, 5.02, 1.79], [9.97, 9.42, 1.44], [6.6, 2.05, 8.17], [9.74, 8.67, 5.1], [4.07, 3.56, 5.35], [3.23, 1.9, 8.94]], "Ti": [[1.07, 1.16, 4.54], [6.11, 10.86, 0.93], [4.61, 8.24, 9.65], [10.42, 6.96, 9.84], [8.57, 1.39, 10.76], [6.62, 3.09, 1.26], [0.84, 1.35, 1.05], [8.69, 1.93, 5.24], [3.13, 9.85, 0.66], [3.82, 1.31, 2.49], [1.67, 6.56, 4.95], [6.5, 0.57, 3.92], [8.92, 9.88, 8.36], [7.26, 4.43, 4.45], [10.54, 1.37, 7.67], [7.39, 7.33, 2.77], [1.36, 4.15, 10.74], [9.4, 4.34, 8.78], [1.86, 3.7, 2.86], [5.27, 6.07, 7.15], [4.5, 7.7, 4.71], [4.2, 0.12, 5.93], [6.81, 5.99, 10.21], [10.42, 4.76, 6.04], [1.65, 7.04, 1.91], [2.49, 5.65, 8.0], [6.33, 9.42, 7.23], [2.04, 9.38, 3.94]]}}, "density": {"method": "The volume that VASP's r²SCAN+rVV10 gave after the learned potential's quench.", "known_error": "It was 4% from the measured density (root mean square) in 45 oxide glasses and dense films.", "g_per_cm3": 5.17}, "thermal_conductivity": {"method": "Calculated by the harmonic theory of Allen and Feldman, in r²SCAN+rVV10 without spin, by our plane-wave PAW DFT code. That relaxed the cell's atoms again at its volume, to 0.003 eV/Å, and found its force constants by perturbation theory, at 500 eV and Γ. They were interpolated to 4×4×4 wavevectors, with the long-ranged forces of the Born charges. A mode's diffusivity sums its couplings to the others by the heat flux, and we gave that sum's delta function a Gaussian's standard deviation of 1.1 meV, which is four spacings of the lower half of the modes. The modes have Bose–Einstein statistics, and the structure is frozen at every temperature. Anharmonicity, the long free paths of sound waves, any electrons' heat and a film's interfaces are left out.", "known_error": "It usually reads low, and it failed its check on films. For about 55 bulk oxide glasses at room temperature, it gave a median 0.8 of the measured value, and 0.65 to 1.1 for eight in ten. About a quarter of those were measured as diffusivities, which we multiplied by our own heat capacities. For 19 oxide and nitride films the median was 0.8 too, but that range was 0.5 to 1.6, and it predicted the changes between one laboratory's films no better than assuming none. In–Zn and In–Ga–Zn oxides read 0.45 to 0.75, and no oxide of Hf or Zr could be checked. Other temperatures are nearly unchecked, and the cold values can be much lower still, as Si₃N₄'s was at 100 K.", "cautions": ["Some of these results are doubtful; see the notes after them."], "at_300_k_w_per_m_k": 0.922, "along_x_y_and_z_at_300_k_w_per_m_k": [0.833, 0.953, 0.978], "by_temperature_w_per_m_k": {"100 K": 0.435, "150 K": 0.623, "200 K": 0.757, "250 K": 0.853, "300 K": 0.922, "400 K": 1.01, "500 K": 1.06, "600 K": 1.09}, "notes_on_the_results": {"cautions": ["In this cell, some interpolated modes away from Γ are imaginary, and are left out."]}}, "dielectric_response": {"method": "Perturbation theory in r²SCAN+rVV10 by our DFT code, on a shifted 2×2×2 mesh, with the ions' part from the harmonic modes at Γ. One soft mode can dominate that part in a cell.", "known_error": "These weren't themselves checked against measurements. In 356 oxide cells both constants were a median 2% above those of a method in VASP, whose static constant erred by about 25% against measured oxides. That one was 1.6 to 1.8 times too high for five of nine films with much La or Zr, and only 0.4 to 0.6 of the four highest measured constants, those of Nb₂O₅, SrTa₂O₆, LaLuO₃ and a bismuth borate.", "electronic_dielectric_constant": 5.35, "static_dielectric_constant": 34.1, "mean_born_charges_e": {"O": -2.66, "Pb": 3.46, "Ti": 5.09}}, "run_times": ["r²SCAN+rVV10 relaxation, perturbation theory with a field and Allen–Feldman sums in our DFT code (100 atoms): 615 s on 16 vCPUs (AMD EPYC)."]}